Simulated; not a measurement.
{"material": "amorphous SiO₂/largely crystalline HfO₂ with an oxide layer of 75% Ti and 25% Hg", "family": "dipole layers between amorphous silica and largely crystalline hafnia", "design": {"dopant": "Ti", "codopant": "Hg", "share": 25}, "added_cations_1e14_per_cm2": {"Hg": 1.81, "Ti": 5.44}, "method": "Learned potentials made this structure. NEP89 quenched the two films, and PET-MAD relaxed them, and then, with every mass set to 25 u, melted the middle of the stack at 5000 K, held it at 3200 K for 4.5 ps, cooled it to 1400 K in 9 ps and then to 100 K, and relaxed it. r²SCAN at 500 eV (PAW, Γ point, dipole correction) then relaxed it for up to 12 steps, towards 0.12 eV/Å. Atoms tagged 0 stayed where the potentials put them, and those tagged 2 moved as one body. The undoped stacks' and crystalline oxides' values were calculated beforehand in the DFT code, with the same PAW files. A threshold shift is the vacuum step of a blank, which is the same stack with a layer of HfO₂, less this stack's.", "check_against_measurements": "This method missed its check: for six elements, differences between mean shifts were 0.32 V off, where 0.25 was allowed and predicting no change gives 0.44. That supports a large change's direction, and not its size. The other quantities are unchecked. No measured shift was compared for Hg. Measured with Ti alone, in other stacks: about +0.25 V for 1 nm of its oxide (Maeng et al., Applied Physics Letters 96, 082905, 2010).", "limits": "There is no silicon channel, gate metal or fixed charge, and the layer was put at the interface by hand. The potentials have no explicit long-range electrostatics. PET-MAD's energies favour large dipoles more than r²SCAN's do, so it probably exaggerates differences between layers. The slab's free faces can set its gap. The melt's height is fixed by an assumed volume for each oxide, which the added thickness mostly repeats.", "note": "This is one small glass. Its step scatters from glass to glass by 0.6 to 1.2 V, depending on the layer, so only the mean of many is a prediction. A state's shares are as the DFT code divides it among the atoms, and another division would give other shares.", "zero_of_the_shifts": "The blank only adds HfO₂ to HfO₂, which should shift nothing, yet its vacuum step lies 0.26 ± 0.05 V from that of the stack with no layer, for an unknown cause. So the zero of these shifts is unsure by about that much, and those from the blank were mostly more negative than the measured ones.", "threshold_shift_of_all_cells_V": {"mean": -0.39, "standard_error": 0.068, "cells": 112, "mean_from_the_stack_with_no_layer": -0.12}, "r2SCAN": {"vacuum_step_hafnia_less_silica_eV": -0.696, "slab_gap_eV": 2.85, "highest_filled_state_shares": {"O": 0.85, "Si": 0.0, "Hf": 0.02, "Ti": 0.0, "Hg": 0.12}, "lowest_empty_state_shares": {"O": 0.2, "Si": 0.0, "Hf": 0.01, "Ti": 0.78, "Hg": 0.0}, "threshold_shift_V": -0.863, "largest_force_left_eV_per_angstrom": 0.103, "dopants": {"Hg": {"effective_coordination_number": 1.99, "oxygen_bond_angstrom": 1.98, "share_of_its_oxygens_on_Si": 0.0, "share_of_its_oxygens_on_Hf": 0.67}, "Ti": {"effective_coordination_number": 3.93, "oxygen_bond_angstrom": 1.838, "share_of_its_oxygens_on_Si": 0.21, "share_of_its_oxygens_on_Hf": 0.58}}, "Si_O_Si_bridges": 46, "oxygens_on_one_Si": 4, "O_O_bonds": 0}, "structure_from_the_learned_potentials": {"cell_angstrom": [10.5, 10.5, 29.0], "elements": "O O Si O O O O Si Si O O Si O O O Si O O Si Si Si O O Si O O O Si O O Si Si O O O O O Si Si O O O Si Si O O Si O O Si O O O O O O O O O Si O Si Si O O O O Si Si O O Si O Hf O Hf O Hf Hf O O Hf Hf O O O O Hf O O O O O O O Hf O Hf O Hf O Hf O O Hf O O Hf O O O Hf O Hf O O O O O Hf O O O Hf O O O O Hf Hf O Hf Hf Hf O O O Hf O O O O O Hf O O O O O Ti O Ti O O Hg Ti O Ti Hg O O Ti Ti O O O", "tags": "0111010001010011100100100000110011000100101011101110101000011010111101111122111211212222112221121111121221112222222211111211121212211212222112221111111111111111111111", "positions_angstrom": [[2.293, 9.936, 7.222], [7.646, 0.574, 10.21], [5.368, 7.583, 12.322], [2.964, 5.342, 10.798], [10.026, 10.475, 7.427], [6.978, 4.786, 10.558], [7.614, 9.796, 6.118], [3.198, 8.731, 6.627], [0.568, 2.601, 8.695], [3.842, 1.168, 12.46], [9.346, 1.275, 5.33], [3.832, 10.271, 11.591], [1.461, 1.271, 8.703], [9.196, 4.045, 5.462], [5.853, 2.65, 11.643], [6.854, 6.273, 9.837], [6.495, 7.595, 13.489], [6.15, 9.936, 8.274], [1.002, 10.329, 8.121], [7.121, 3.642, 11.72], [3.392, 6.002, 7.504], [3.493, 7.612, 7.78], [7.154, 4.223, 13.268], [0.441, 7.893, 5.827], [5.853, 1.203, 6.312], [0.282, 7.858, 7.469], [1.754, 5.787, 7.57], [6.083, 5.442, 6.769], [10.315, 8.463, 11.549], [4.848, 0.155, 10.353], [0.398, 6.431, 8.279], [9.341, 2.633, 6.251], [5.864, 7.178, 10.789], [3.586, 2.842, 10.381], [2.081, 8.043, 5.555], [0.166, 2.857, 7.153], [4.703, 9.292, 6.146], [2.958, 4.164, 9.698], [6.062, 10.117, 6.657], [10.09, 9.16, 5.246], [0.072, 6.173, 14.788], [6.029, 2.026, 8.773], [3.213, 5.3, 12.391], [9.2, 10.286, 6.022], [0.761, 9.419, 9.418], [1.426, 3.806, 9.317], [0.649, 9.763, 10.986], [9.614, 5.577, 7.683], [10.147, 0.53, 11.276], [4.263, 2.602, 11.836], [9.689, 2.345, 9.499], [6.267, 6.156, 8.212], [4.289, 6.431, 12.748], [4.55, 5.86, 6.302], [2.24, 9.924, 11.395], [10.116, 6.56, 5.315], [7.469, 5.895, 5.996], [5.995, 3.833, 6.773], [8.076, 2.392, 7.23], [6.169, 0.546, 9.472], [4.541, 8.995, 12.296], [9.087, 5.544, 6.107], [8.961, 1.472, 10.651], [3.85, 4.76, 8.473], [1.357, 0.252, 14.018], [2.343, 5.476, 17.758], [8.341, 6.977, 10.104], [9.768, 7.051, 10.932], [6.465, 2.39, 7.255], [8.399, 2.651, 11.635], [0.391, 6.545, 9.858], [0.213, 5.391, 13.376], [6.195, 4.614, 20.069], [7.984, 0.836, 19.603], [4.522, 0.583, 21.745], [8.014, 1.845, 23.324], [9.867, 10.491, 16.578], [1.146, 5.924, 19.481], [2.953, 3.374, 18.032], [6.26, 2.996, 23.752], [6.477, 3.685, 15.922], [6.229, 8.614, 18.456], [9.76, 4.431, 22.221], [4.643, 5.776, 15.35], [4.521, 5.833, 21.739], [9.767, 0.555, 23.698], [1.01, 0.588, 21.74], [4.516, 7.093, 23.321], [0.957, 2.763, 18.216], [6.328, 7.981, 16.519], [9.77, 8.246, 23.75], [8.017, 8.561, 21.937], [4.519, 8.56, 21.932], [1.236, 10.172, 18.164], [4.503, 9.804, 18.236], [4.515, 1.845, 23.324], [2.828, 1.936, 19.65], [4.441, 5.927, 19.662], [9.702, 10.001, 19.934], [6.257, 3.373, 18.169], [2.802, 9.973, 20.167], [1.012, 1.846, 23.322], [0.728, 7.761, 18.733], [1.011, 3.312, 21.931], [1.013, 7.096, 23.317], [7.732, 10.073, 17.938], [8.325, 7.716, 18.852], [9.593, 3.55, 18.226], [6.27, 0.555, 23.695], [4.514, 3.307, 21.929], [2.763, 5.803, 23.683], [9.767, 9.683, 22.224], [8.01, 5.839, 21.74], [2.762, 4.426, 22.218], [8.011, 3.312, 21.933], [1.005, 5.836, 21.737], [7.588, 9.824, 15.118], [2.759, 4.595, 20.052], [7.831, 4.773, 18.126], [9.78, 9.019, 18.074], [2.567, 7.884, 16.456], [2.764, 8.243, 23.749], [9.139, 7.835, 16.34], [4.546, 0.824, 19.58], [9.767, 4.865, 20.048], [6.265, 5.803, 23.697], [6.111, 7.14, 19.85], [6.264, 8.245, 23.754], [2.674, 8.703, 18.609], [6.27, 9.678, 22.226], [8.022, 0.588, 21.742], [1.001, 1.053, 19.604], [7.85, 6.0, 19.694], [6.263, 4.43, 22.223], [9.402, 3.945, 16.135], [9.762, 2.997, 23.75], [2.764, 0.554, 23.691], [8.016, 7.093, 23.325], [2.763, 2.995, 23.749], [7.78, 5.937, 15.271], [2.725, 3.332, 16.09], [1.016, 8.563, 21.927], [9.76, 5.804, 23.693], [2.767, 9.679, 22.224], [8.017, 2.115, 17.714], [2.79, 7.178, 19.973], [4.626, 2.136, 17.912], [9.629, 2.063, 19.748], [8.537, 1.772, 14.771], [6.219, 5.019, 14.851], [3.819, 3.832, 12.817], [8.661, 3.467, 14.558], [6.324, 1.99, 19.736], [4.396, 7.308, 18.066], [2.008, 1.851, 15.024], [7.414, 8.036, 15.174], [1.795, 5.506, 13.09], [8.294, 0.595, 16.238], [1.91, 9.267, 15.164], [10.147, 3.885, 13.546], [10.364, 5.515, 17.782], [9.504, 6.009, 16.239], [3.584, 6.338, 16.716], [9.793, 6.04, 12.192], [4.688, 4.728, 17.971], [6.32, 9.942, 20.103]]}, "structure_after_r2SCAN": {"cell_angstrom": [10.5, 10.5, 29.0], "elements": "O O Si O O O O Si Si O O Si O O O Si O O Si Si Si O O Si O O O Si O O Si Si O O O O O Si Si O O O Si Si O O Si O O Si O O O O O O O O O Si O Si Si O O O O Si Si O O Si O Hf O Hf O Hf Hf O O Hf Hf O O O O Hf O O O O O O O Hf O Hf O Hf O Hf O O Hf O O Hf O O O Hf O Hf O O O O O Hf O O O Hf O O O O Hf Hf O Hf Hf Hf O O O Hf O O O O O Hf O O O O O Ti O Ti O O Hg Ti O Ti Hg O O Ti Ti O O O", "tags": "0111010001010011100100100000110011000100101011101110101000011010111101111122111211212222112221121111121221112222222211111211121212211212222112221111111111111111111111", "positions_angstrom": [[2.293, 9.936, 7.222], [7.612, 0.597, 10.212], [5.319, 7.6, 12.16], [2.889, 5.332, 10.81], [10.026, 10.475, 7.427], [6.916, 4.799, 10.503], [7.614, 9.796, 6.118], [3.198, 8.731, 6.627], [0.568, 2.601, 8.695], [3.801, 1.153, 12.449], [9.346, 1.275, 5.33], [3.768, 10.279, 11.543], [1.461, 1.271, 8.703], [9.196, 4.045, 5.462], [5.789, 2.657, 11.612], [6.841, 6.292, 9.797], [6.499, 7.714, 13.228], [6.15, 9.936, 8.274], [1.002, 10.329, 8.121], [7.037, 3.667, 11.66], [3.392, 6.002, 7.504], [3.493, 7.612, 7.78], [7.095, 4.256, 13.193], [0.441, 7.893, 5.827], [5.853, 1.203, 6.312], [0.282, 7.858, 7.469], [1.754, 5.787, 7.57], [6.083, 5.442, 6.769], [10.28, 8.459, 11.541], [4.816, 0.172, 10.332], [0.398, 6.431, 8.279], [9.341, 2.633, 6.251], [5.801, 7.227, 10.634], [3.534, 2.841, 10.38], [2.081, 8.043, 5.555], [0.166, 2.857, 7.153], [4.703, 9.292, 6.146], [2.933, 4.171, 9.694], [6.062, 10.117, 6.657], [10.09, 9.16, 5.246], [-0.226, 6.119, 14.668], [6.029, 2.026, 8.773], [3.183, 5.313, 12.397], [9.2, 10.286, 6.022], [0.721, 9.432, 9.416], [1.409, 3.821, 9.296], [0.59, 9.781, 10.988], [9.614, 5.577, 7.683], [10.081, 0.543, 11.245], [4.202, 2.594, 11.836], [9.676, 2.367, 9.493], [6.267, 6.156, 8.212], [4.394, 6.338, 12.646], [4.55, 5.86, 6.302], [2.179, 9.984, 11.35], [10.116, 6.56, 5.315], [7.469, 5.895, 5.996], [5.995, 3.833, 6.773], [8.076, 2.392, 7.23], [6.145, 0.549, 9.47], [4.389, 8.934, 12.18], [9.087, 5.544, 6.107], [8.922, 1.499, 10.632], [3.85, 4.76, 8.473], [0.808, 0.195, 13.717], [1.755, 5.48, 17.473], [8.325, 6.977, 10.09], [9.753, 7.046, 10.909], [6.465, 2.39, 7.255], [8.35, 2.697, 11.615], [0.396, 6.57, 9.846], [0.21, 5.365, 13.316], [5.608, 4.652, 19.811], [7.4, 0.862, 19.356], [3.932, 0.627, 21.482], [7.424, 1.888, 23.061], [9.318, 10.549, 16.37], [0.577, 5.944, 19.224], [2.36, 3.374, 17.761], [5.67, 3.04, 23.49], [5.822, 3.64, 15.778], [5.663, 8.648, 18.194], [9.17, 4.474, 21.959], [4.2, 5.779, 15.165], [3.931, 5.876, 21.477], [9.177, 0.598, 23.436], [0.42, 0.632, 21.478], [3.926, 7.136, 23.059], [0.364, 2.767, 17.941], [5.797, 8.072, 16.255], [9.18, 8.289, 23.488], [7.427, 8.604, 21.675], [3.929, 8.603, 21.67], [0.675, 10.19, 17.909], [3.926, 9.822, 17.98], [3.925, 1.889, 23.062], [2.236, 1.969, 19.394], [3.869, 5.955, 19.406], [9.132, 10.031, 19.684], [5.658, 3.396, 17.935], [2.218, 10.005, 19.901], [0.422, 1.889, 23.06], [0.157, 7.77, 18.463], [0.421, 3.356, 21.669], [0.423, 7.14, 23.055], [7.185, 10.102, 17.697], [7.766, 7.719, 18.553], [9.01, 3.55, 17.982], [5.68, 0.598, 23.433], [3.924, 3.35, 21.667], [2.173, 5.847, 23.421], [9.177, 9.726, 21.962], [7.42, 5.882, 21.478], [2.172, 4.47, 21.956], [7.421, 3.355, 21.671], [0.415, 5.88, 21.475], [7.032, 9.952, 14.914], [2.169, 4.629, 19.788], [7.258, 4.751, 17.895], [9.226, 9.053, 17.836], [2.014, 7.891, 16.217], [2.174, 8.286, 23.487], [8.71, 7.899, 16.037], [3.955, 0.844, 19.323], [9.189, 4.888, 19.791], [5.675, 5.847, 23.434], [5.548, 7.165, 19.572], [5.674, 8.288, 23.492], [2.107, 8.717, 18.341], [5.68, 9.722, 21.964], [7.432, 0.631, 21.48], [0.422, 1.074, 19.346], [7.278, 6.02, 19.427], [5.673, 4.473, 21.961], [8.874, 3.977, 15.805], [9.172, 3.04, 23.488], [2.174, 0.597, 23.429], [7.426, 7.136, 23.063], [2.173, 3.038, 23.486], [7.215, 6.013, 15.236], [2.145, 3.283, 15.822], [0.426, 8.606, 21.665], [9.17, 5.848, 23.431], [2.177, 9.722, 21.962], [7.457, 2.142, 17.461], [2.214, 7.204, 19.705], [4.035, 2.144, 17.674], [9.042, 2.096, 19.506], [8.272, 1.742, 14.471], [5.79, 4.974, 14.719], [3.758, 3.827, 12.821], [8.649, 3.373, 14.138], [5.744, 2.012, 19.486], [3.831, 7.321, 17.801], [1.475, 1.772, 14.764], [7.02, 8.143, 15.024], [1.802, 5.649, 13.141], [7.774, 0.691, 16.003], [1.345, 9.223, 14.893], [10.323, 3.795, 13.4], [9.767, 5.519, 17.537], [9.015, 6.027, 15.982], [3.043, 6.323, 16.464], [9.8, 5.968, 12.102], [4.084, 4.74, 17.726], [5.738, 9.972, 19.841]]}, "run_times": ["melt and quench of 2 cells with the learned potential PET-MAD, 64 runs (166 atoms): 3,304 to 5,383 s each on 4 vCPUs (AMD EPYC, Intel Xeon).", "r²SCAN relaxation, 123 runs (166 atoms): 114 to 1,283 s each on 16 vCPUs (AMD EPYC, Intel Xeon).", "HSE06 single point, 4 runs (166 atoms): 434 to 530 s each on 16 vCPUs (AMD EPYC)."]}